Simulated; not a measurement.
{"formula": "Rb2PbSi3O9", "space_group": "P6_3/m", "property": "relaxed structure and formation energy", "method": {"name": "r²SCAN", "program": "our DFT code", "known_error": "On oxides and halides in our tests, it missed measured formation enthalpies by 0.07 eV per atom and volumes by 1% on average. Its competing phases and elements may have used any of our builds. Put on one zero, their energies agreed within 0.13 meV per atom in nine of ten, but about one magnetic run in fifty ended in another state."}, "notes": ["A learned potential took the relaxation's first steps, and DFT finished it. No distortion of lower symmetry was looked for, except any that an order of spins or orbitals brings, so the crystal may be unstable against one.", "The values with spin–orbit coupling rest on a further run, with no atom moved. All the others leave it out. In our tests on six compounds, our DFT code and VASP differed by 0.01 eV per atom on average in the coupling's effect on the formation energy.", "The hull is built from a list of measured and predicted phases of these elements, in the same method. Most of those were relaxed by a learned potential and then loosely by DFT, which in a few left the potential's cell as it was.", "Without spin–orbit coupling, which lowers free atoms of Tl, Pb, Bi and Po, the cohesive energy is too high.", "A label such as O1 counts that element's sites, in the structure's order.", "The formation energy is relative to bcc Rb, fcc Pb, diamond Si and O₂ molecules.", "Our list of phases has no other structure of this formula, so none was compared.", "The gap in r²SCAN is typically 20 to 30% too narrow, by our tests."], "values": {"formation_energy_eV_per_atom": -2.481, "energy_above_hull_meV_per_atom": 0, "cohesive_energy_eV_per_atom": 5.41, "band_gap_eV": 3.16, "gap_is_direct": false, "least_direct_gap_eV": 3.42, "density_g_per_cm3": 4.51, "volume_Å3_per_atom": 14.87, "magnetic_order": "none", "formation_energy_with_spin_orbit_eV_per_atom": -2.462, "band_gap_with_spin_orbit_eV": 3.18, "least_direct_gap_with_spin_orbit_eV": 3.45, "dimensions_of_bonding": 3, "is_polar": false, "nearest_neighbours_Å": {"Si–O": 1.6, "Pb–O": 2.14, "Rb–O": 2.9}, "neighbours": {"Rb": "9 O (3 at 2.90, 3 at 3.14 and 3 at 3.29 Å) [3 more O at 3.50 Å]", "Pb": "6 O at 2.14 Å [PbO₆ octahedron]", "Si": "4 O (2 at 1.60, 1 at 1.65 and 1 at 1.66 Å) [SiO₄ tetrahedron, angles 104 to 118°]", "O1": "2 Si at 1.65 and 1.66 Å (134° apart) and 2 Rb at 3.29 Å", "O2": "1 Si at 1.60 Å, 1 Pb at 2.14 Å (Si–O–Pb 140°) and 2 Rb at 2.90 and 3.14 Å"}, "shortest_distances_of_other_pairs_Å": {"Si–Si": 3.04, "Pb–Si": 3.53, "Rb–Si": 3.61, "Rb–Rb": 3.92}, "lowest_mixture_of_other_formulas": [{"formula": "Rb2Si4O9", "space_group": "P-1", "share_of_atoms": 0.5, "formation_energy_eV_per_atom": -2.859, "structure_is_by_analogy": true}, {"formula": "Rb2PbSi2O7", "space_group": "C2/c", "share_of_atoms": 0.4, "formation_energy_eV_per_atom": -2.296, "structure_is_by_analogy": true}, {"formula": "PbO2", "space_group": "P4_2/mnm", "share_of_atoms": 0.1, "formation_energy_eV_per_atom": -0.964, "structure_is_from": "the Materials Project"}], "energy_above_that_mixture_meV_per_atom": -36}, "structure": {"cell": {"a": 7.096, "c": 10.231}, "sites": [["Rb", "4f", "1/3", "2/3", 0.0584], ["Pb", "2b", 0, 0, 0], ["Si", "6h", 0.3892, 0.1348, 0.25], ["O", "6h", 0.4936, 0.4005, 0.25], ["O", "12i", 0.0278, 0.7634, 0.6158]], "relaxed_in": "r²SCAN", "before_relaxation": {"source": "a guess, made by putting other elements into another crystal's structure, and relaxing or resizing it with learned potentials", "space_group": "P6_3/m", "cell": {"a": 7.104, "c": 10.218}, "sites": [["Rb", "4f", "1/3", "2/3", 0.0585], ["Pb", "2b", 0, 0, 0], ["Si", "6h", 0.3894, 0.1351, 0.25], ["O", "6h", 0.4935, 0.4006, 0.25], ["O", "12i", 0.0281, 0.7635, 0.6157]]}}, "notes_on_the_results": {"notes": ["Through its 6 O, Pb shares corners with 6 Si. Through its 4 O, Si shares corners with 2 Pb and 2 Si (Si–O–Si 134°). That count leaves out Rb.", "The relaxed crystal is itself among the listed phases, one built by analogy with a form of Rb₂SnSi₃O₉.", "No moments survive from a start with parallel spins.", "The band gap is indirect, from M to Γ. The least direct gap lies at Γ."]}, "run_times": {"relaxation_and_ground_state": ["The learned potential PET-MAD, first guess at the structure, which DFT may not use (30 atoms): 14 s on 4 vCPUs (AMD EPYC).", "Our DFT code, r²SCAN single point, 2 runs (30 atoms): 9 s (48 k-points, spin-polarised) and 10 s (108 k-points) on 16 vCPUs (Intel Xeon).", "Our DFT code, r²SCAN single point (30 atoms, 18 k-points): 12 s on 4 vCPUs (Intel Xeon).", "Our DFT code, r²SCAN relaxation (30 atoms, 48 k-points, 5 steps): 12 s on 16 vCPUs (Intel Xeon).", "Our DFT code, r²SCAN single point with band energies, 2 runs (30 atoms, 48 k-points): 6 s (bands at 25 k-points) and 7 s (bands at 10 k-points) on 16 vCPUs.", "Our DFT code, r²SCAN+SOC single point with band energies (30 atoms, 18 k-points, bands at 9 k-points): 29 s on 16 vCPUs (Intel Xeon).", "Together these used 21 vCPU-minutes."]}}